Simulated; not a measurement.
{"series": "Si between the atoms in diamond, at each charge, as a scatterer of heat", "what_changes": "the charge", "about": "These values are gathered from the members' own records, and the series may have further members that aren't given here. A pair of members is compared in the methods that have both. The methods disagree on it if two put it in opposite orders, each by more than any stated margin, and it's otherwise too close to tell if one is within that margin. Signs are counted likewise. A percentage is null where the mean size is within the margin. Agreement between methods doesn't show that they're right.", "quantities": [{"quantity": "the thermal resistivity that 1e20 defects per cm³ add at 300 K, in m K/kW"}, {"quantity": "the fall in the conductivity, as a mean over directions, at 300 K with 1e20 defects per cm³, in per cent"}]}